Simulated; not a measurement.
{"formula": "AgInO(SeO4)", "space_group": "C2/c", "property": "Seebeck coefficient against doping and temperature", "of": {"carriers": "electrons"}, "method": {"name": "Boltzmann equation at a constant relaxation time, on r²SCAN's bands with spin–orbit coupling", "program": "The DFT code and BoltzTraP2 26.3.1", "known_error": "In our only tests with gaps over 1 eV in r²SCAN, on three oxides and TiCoSb, whose gaps reach 2.2 eV, it fell short of all 14 measured coefficients, typically by a third."}, "notes": ["BoltzTraP2 interpolated the bands from 144 k-points that symmetry leaves distinct, and misses further points near the edges by about 2 meV.", "Each mass is that of one parabolic band with as many electrons and the same conductivity or Seebeck coefficient. Those are of the electrons alone, and count the undoped crystal's own among them.", "The values without an axis are for grains of all orientations side by side. In so low a symmetry the axes are the conductivity's principal ones, which are found anew at each doping and temperature.", "While one sign of carrier conducts, the coefficient depends on how the relaxation time changes with energy, and not on its length. The second set of values has scattering in proportion to the density of states, which in doped crystals missed measurements by more, nearly always falling short, and sometimes had the wrong sign.", "The highest power factor is sought among the dopings of 10¹⁷ to 10²¹ per cm³ that give the coefficient the carriers' own sign, and leave the Fermi level within 0.5 eV of the gap.", "Doping only moves the Fermi level in the static crystal's bands, which is crude at 10²¹ per cm³. Phonon drag and polarons are left out, and whether the crystal can be so doped or so heated isn't calculated.", "The remaining notes are on the crystal's structure and ground state.", "r²SCAN puts Cu's and Ag's filled d levels too high, so such a compound's gap is typically 0.8 to 1.5 eV too narrow, and can close."], "caution": "Some of these results are doubtful; see the notes after them.", "values": {"net_doping_per_cm3": [1e+18, 1e+19, 1e+20, 1e+21], "seebeck_coefficient_microvolt_per_K": {"300 K": [-357, -172, -49, null], "600 K": [-448, -254, -94, null], "900 K": [-494, -306, -131, null]}, "seebeck_coefficient_with_scattering_by_density_of_states_microvolt_per_K": {"300 K": [-308, -132, -29, null], "600 K": [-398, -208, -60, null], "900 K": [-445, -256, -89, null]}, "seebeck_coefficient_by_axis_microvolt_per_K": {"best conducting": {"300 K": [-357, -171, -49, null], "600 K": [-447, -253, -93, null], "900 K": [-492, -304, -130, null]}, "second": {"300 K": [-358, -172, -49, null], "600 K": [-448, -254, -94, null], "900 K": [-494, -306, -131, null]}, "third": {"300 K": [-358, -172, -50, null], "600 K": [-448, -255, -95, null], "900 K": [-495, -307, -132, null]}}, "conductivity_over_relaxation_time_1e18_per_ohm_m_s": {"300 K": [0.08, 0.8, 7.4, null], "600 K": [0.078, 0.77, 7.3, null], "900 K": [0.08, 0.75, 7.1, null]}, "conductivity_over_relaxation_time_by_axis_1e18_per_ohm_m_s": {"best conducting": {"300 K": [0.09, 0.89, 8.2, null], "600 K": [0.087, 0.86, 8.1, null], "900 K": [0.089, 0.83, 7.9, null]}, "second": {"300 K": [0.084, 0.83, 7.8, null], "600 K": [0.082, 0.81, 7.7, null], "900 K": [0.084, 0.79, 7.5, null]}, "third": {"300 K": [0.066, 0.66, 6.2, null], "600 K": [0.065, 0.64, 6.1, null], "900 K": [0.067, 0.63, 6.0, null]}}, "undoped_seebeck_coefficient_microvolt_per_K": {"600 K": -825, "900 K": -573}, "undoped_seebeck_coefficient_with_scattering_by_density_of_states_microvolt_per_K": {"600 K": -866, "900 K": -566}, "undoped_seebeck_coefficient_by_axis_microvolt_per_K": {"best conducting": {"600 K": -808, "900 K": -566}, "second": {"600 K": -826, "900 K": -571}, "third": {"600 K": -845, "900 K": -584}}, "undoped_conductivity_over_relaxation_time_1e18_per_ohm_m_s": {"600 K": 0.00034, "900 K": 0.02}, "undoped_conductivity_over_relaxation_time_by_axis_1e18_per_ohm_m_s": {"best conducting": {"600 K": 0.00038, "900 K": 0.022}, "second": {"600 K": 0.00036, "900 K": 0.021}, "third": {"600 K": 0.00028, "900 K": 0.016}}, "undoped_carriers_of_each_sign_per_cm3": {"600 K": 4200000000000000.0, "900 K": 2.6e+17}, "fermi_level_above_the_conduction_band_bottom_eV": {"300 K": [-0.04, 0.03, 0.21, null], "600 K": [-0.14, -0.01, 0.2, null], "900 K": [-0.25, -0.07, 0.19, null]}, "conductivity_mass_in_electron_masses": {"300 K": [0.35, 0.35, 0.38, null], "600 K": [0.36, 0.36, 0.39, null], "900 K": [0.37, 0.38, 0.39, null]}, "seebeck_mass_in_electron_masses": {"300 K": [0.35, 0.35, 0.36, null], "600 K": [0.35, 0.35, 0.36, null], "900 K": [0.35, 0.36, 0.36, null]}, "highest_power_factor_over_relaxation_time_1e10_W_per_m_K2_s": {"300 K": 2.4, "600 K": 6.8, "900 K": 12}, "doping_at_that_power_factor_per_cm3": {"300 K": 2e+19, "600 K": 5e+19, "900 K": 9e+19}, "seebeck_coefficient_at_that_power_factor_microvolt_per_K": {"300 K": -132, "600 K": -134, "900 K": -136}, "gap_of_these_bands_eV": 1.05}, "structure": {"cell": {"a": 7.292, "b": 9.23, "c": 7.339, "beta": 114.29}, "sites": [["Ag", "4e", 0, 0.3261, 0.25], ["In", "4a", 0, 0, 0], ["Se", "4e", 0, 0.6719, 0.25], ["O", "4e", 0, 0.0844, 0.25], ["O", "8f", 0.1031, 0.2256, 0.6331], ["O", "8f", 0.1683, 0.436, 0.9147]], "relaxed_in": "r²SCAN", "starting_structure": "a calculated one from the Alexandria database"}, "ground_state": {"method": "r²SCAN", "program": "dft", "energy_above_hull_meV_per_atom": 47, "magnetic_order": "none"}, "notes_on_the_results": {"notes": ["The bands have a gap of 1.05 eV, against a gap of 1.09 eV without spin–orbit coupling.", "Within 0.3 eV of their bottom, the conduction bands have minima at Γ (one valley).", "The undoped values hang on the gap, and the coefficient above all on the assumption that electrons and holes have the same relaxation time. At 600 K they hold only for a perfect crystal, since a real one's defects can outnumber so few carriers. At 600 K the coefficient can be tens of μV/K off, since the sums count no state over 18 kT from the Fermi level. At 300 K the gap is too wide for the sums to give them.", "A null Seebeck coefficient at one doping is where the Fermi level would lie over 0.5 eV beyond the gap, which wasn't calculated."]}, "run_times": {"this_property": ["r²SCAN+SOC single point with band energies, 3 runs (16 atoms, 45 k-points): from 14 s (bands at 48 k-points) to 36 s (bands at 54 k-points) on 16 vCPUs, summing to 80 s.", "BoltzTraP2, band interpolation and Boltzmann transport (16 atoms, 9 bands, 144 irreducible k-points): 5 s on 4 vCPUs (Intel Xeon).", "BoltzTraP2, band interpolation and search for valleys (16 atoms, 9 bands, 144 irreducible k-points): 2 s on 4 vCPUs (Intel Xeon).", "Together these used 22 vCPU-minutes."]}}